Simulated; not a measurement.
{"formula": "TiRuGa", "space_group": "I4mm", "property": "Mössbauer parameters", "of": {"nucleus": "99Ru"}, "method": {"name": "r²SCAN", "program": "dft", "known_error": "In our tests its isomer shifts missed 11 measured ones by 0.06 mm/s on average, of a range of 1.9."}, "notes": ["The parameters are for atoms at rest. Velocities are for the γ ray of 89.4 keV. The coupling is eQVzz, for the excited level's tabulated quadrupole moment Q of +231 mb (Stone, IAEA, INDC(NDS)-0833, 2021).", "The hyperfine field rests on the calculated magnetic order, leaves out its orbital and dipolar parts, which can be as large, and isn't given as a value. In our tests on two oxides, with parallel spins, it was 0.9 and 2.9 times the measured one.", "The isomer shift is against Ru metal, from the density at the nucleus by a straight line that is fitted to the measured shifts of 11 sites. Four of those are complex ions, which we calculated in salts of our own choice. We haven't compared this nucleus's calculated couplings with measured ones.", "The gradients are those of the magnetic state, whose order, uneven filling of the orbitals or slight distortion can give a site a gradient or an asymmetry that the structure's symmetry forbids.", "The remaining notes are on the crystal's structure and ground state.", "r²SCAN can give a metal moments that are too large, or that the real one lacks, and can choose the wrong order."], "caution": "The crystal's structure or ground state is in some doubt; see the notes after the results.", "values": {"sites": {"Ru": {"isomer_shift_mm_per_s": -0.33, "quadrupole_coupling_mm_per_s": -0.64, "Vzz_1e21_V_per_m2": -8.21, "asymmetry": 0, "Vzz_axis": "along c (towards a neighbouring Ga)", "contact_hyperfine_field_T": null}}}, "structure": {"cell": {"a": 3.171, "c": 8.688}, "sites": [["Ti", "2a", 0, 0, 0], ["Ru", "2a", 0, 0, 0.3421], ["Ga", "2a", 0, 0, 0.6782]], "relaxed_in": "r²SCAN", "starting_structure": "a calculated one from the Alexandria database"}, "ground_state": {"method": "r²SCAN", "program": "dft", "energy_above_hull_meV_per_atom": 75, "magnetic_order": "antiferromagnetic", "kind_of_order_is_decided_in_this_method": false}, "notes_on_the_results": {"notes": ["At Ru the calculation gives a contact hyperfine field of size 12.9 T.", "By Löwdin's projections, Ru's d orbitals hold 7.45 electrons, and dxy + dx²−y² − (dxz + dyz)/2 − dz² is −0.13, with z along the axis of Vzz. These counts move charge from anions to cations, so they compare only between sites with like neighbours, and to about 0.03 electron. A positive imbalance makes Vzz more positive, but uneven p orbitals, which aren't counted, often outweigh it.", "The remaining notes are on the crystal's structure and ground state.", "The magnetic order is undecided, since the lowest states are too close to rank with confidence."]}, "run_times": {"this_property": ["r²SCAN single point with electric field gradients, 2 runs (6 atoms, spin-polarised): 17 s (1,960 k-points) and 30 s (4,536 k-points) on 16 vCPUs (AMD EPYC).", "r²SCAN single point (6 atoms, 2,700 k-points, spin-polarised): 27 s on 16 vCPUs (AMD EPYC).", "Together these used 20 vCPU-minutes."]}}